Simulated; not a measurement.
{"formula": "CdZn3S4", "space_group": "P-43m", "property": "point defect", "of": {"defect": "Al on Zn's site"}, "method": {"name": "r²SCAN supercell at one k-point, searched from several starting structures in PBEsol, corrected for its size, and set against HSE06's band edges", "program": "VASP 6.6.1, with our DFT code for the band edges and the permittivity, and pydefect 0.10.1 for the correction", "known_error": "Twenty donors' levels were 0.15 eV from measured ones on average, but the seven deeper than 0.1 eV were 0.4 off and the worst 1.4; formation energies were 0.5 eV off for Schottky and Frenkel pairs, nearly all in halides, and a like calculation of neutral oxygen vacancies was 0.8 eV off."}, "notes": ["Charges from +1 to −1 were calculated, in a supercell of 48 atoms whose images lie 9.5 Å apart. There, at one mean-value k-point, away from Γ, VASP relaxed eleven defect structures with PBEsol, and then, with r²SCAN, the best at each charge that the defect held. A relaxation stops, often at its first step in the second functional, once it is predicted to gain under 4 meV more in the first or 8 meV in the second, and that gain is counted. One that runs out of steps may have up to 50 meV left. The size correction (after Kumagai and Oba) uses a static permittivity of 8.8.", "The remaining notes are on the crystal's structure and ground state.", "The gap in r²SCAN is typically 20 to 30% too narrow, by our tests."], "caution": "Some of these results are doubtful; see the notes after them.", "structure": {"cell": {"a": 5.511}, "sites": [["Cd", "1a", 0, 0, 0], ["Zn", "3c", 0, 0.5, 0.5], ["S", "4e", 0.2625, 0.2625, 0.2625]], "relaxed_in": "r²SCAN", "starting_structure": "a calculated one from the Materials Project"}, "values": {"host_band_gap_eV": 2.94, "stable_charges": [1, 0], "transition_levels": [{"charges": "+1/0", "above_valence_band_eV": 2.9, "below_conduction_band_eV": 0.03, "kind": "shallow donor"}], "formation_energy_with_fermi_level_at_valence_band_top_eV": {"+1": -1.82, "0": 1.08}, "formation_energy_with_fermi_level_in_mid_gap_eV": -0.35, "growth_for_these_energies": {"favours_the_defect": "most", "chemical_potentials_from_elements_at_0_K_eV": {"Al": -0.82, "Zn": -0.34}, "in_equilibrium_with": ["the phases into which the crystal would decompose, in its place", "elemental Cd", "solid CdS from the Materials Project", "solid ZnS from the Materials Project", "solid CdAl₂S₄ from the Materials Project"]}}, "ground_state": {"method": "r²SCAN", "program": "our DFT code", "energy_above_hull_meV_per_atom": 18, "magnetic_order": "none"}, "notes_on_the_results": {"notes": ["Aligned by the mean electrostatic potential, HSE06's valence-band top lies 0.44 eV below r²SCAN's, and its conduction-band bottom 0.20 eV above r²SCAN's, whose gap is 2.30 eV with the supercell's settings. Unless it is said below, a deep level stays put while those edges move, so its depth changes by that edge's shift.", "The level (+1/0) is shallow: no deeper state of its electron was found by a search that began in PBEsol, and a hydrogen-like model with a calculated band mass of 0.19 free-electron masses binds it by roughly 0.034 eV.", "At a charge of +1, it has 4 S at 2.28 Å, where Zn had 4 S at 2.35 Å.", "These energies put the crystal 18 meV per atom above its competing phases of other formulas, which is within the functional's error, so it is taken as level with them, which narrows the chemical potentials' range or fixes them.", "With the Fermi level at the valence-band top, the formation energy is 5.26 eV at a charge of −1. By these runs that charge is never stable, and in a larger cell the defect may not keep it.", "With the Fermi level less than 1.82 eV above the valence-band top its energy is below zero, so it would form until it had pushed the Fermi level back.", "Only the nearest neighbours are listed, so longer bonds may be left out. HSE06 often makes so wide a gap too narrow, by a few tenths of an eV or, in the widest, by over 2 eV, so levels may lie further from one edge or both than is given, and one just inside the true gap may be missed. The edges' error also passes into the formation energies of charged states, and of those with a shallow or localised carrier."]}, "run_times": {"this_property": ["Our DFT code, r²SCAN single point (8 atoms, 54 k-points): 9 s on 4 vCPUs (Intel Xeon).", "Our DFT code, HSE06 single point with band energies (8 atoms, 54 k-points, bands at 1 k-point): 18 s on 16 vCPUs (AMD EPYC).", "Our DFT code, r²SCAN single point with band energies (8 atoms, 108 k-points, bands at 4 k-points): 9 s on 4 vCPUs (AMD EPYC).", "Our DFT code, r²SCAN DFPT Γ-point phonons, permittivity and Born charges with their ground state (8 atoms, 5×5×5 k-mesh, further k-points of its own for the field's response): 16 s on 16 vCPUs (AMD EPYC).", "pydefect, finite-size charge corrections, 12 runs: 1 to 3 s each on 4 vCPUs (AMD EPYC), summing to 25 s.", "Its runs, timed or not, include those on the perfect crystal, and any on an element, but not those behind its hull of competing phases."]}}